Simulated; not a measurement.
{"formula": "La7FeBr12", "space_group": "R-3", "property": "effective masses", "method": {"name": "r²SCAN+rVV10 without spin–orbit coupling or phonons, as the bare bands' conductivity masses, averaged over each edge's carriers at 300 K", "program": "The DFT code and BoltzTraP2 26.3.1"}, "notes": ["A carrier's mass is the harmonic mean over directions.", "The distance to the next band is the least at one k-point, among the states within 0.1 eV of the edge.", "The masses are averaged over magnetic domains.", "The moments are held in their order, which a real crystal may have lost at 300 K. Another order, even of nearly the same energy, can halve or double a heavy mass.", "Values are capped at 50 mₑ. A heavier mass is only rough, and the interpolation's noise can make it far too light.", "The remaining notes are on the crystal's structure and ground state.", "Without a U, the gap in r²SCAN+rVV10 of a compound with moments on an open d shell can be several times too narrow.", "r²SCAN+rVV10 can choose the wrong magnetic order, or give one to a crystal that really has none."], "caution": "Some of these results are doubtful; see the notes after them.", "values": {"electron_mass_mₑ": 4.1, "electron_masses_by_direction_mₑ": {"in the ab plane": 3.2, "along c": 10}, "electron_density_of_states_mass_mₑ": 4.0, "effective_density_of_conduction_states_at_300_K_per_cm3": 2e+20, "distance_to_the_next_conduction_band_of_its_spin_eV": 0.03, "hole_mass_mₑ": 6.8, "hole_masses_by_direction_mₑ": {"in the ab plane": "over 50", "along c": 2.5}, "hole_density_of_states_mass_mₑ": 7.4, "effective_density_of_valence_states_at_300_K_per_cm3": 5e+20, "distance_to_the_next_valence_band_of_its_spin_eV": 0.21}, "structure": {"cell": {"a": 15.275, "c": 10.163}, "sites": [["La", "3a", 0, 0, 0], ["La", "18f", 0.0427, 0.1626, 0.3378], ["Fe", "3b", 0, 0, 0.5], ["Br", "18f", 0.0257, 0.5881, 0.1627], ["Br", "18f", 0.0507, 0.1912, 0.8486]], "relaxed_in": "r²SCAN+rVV10", "starting_structure": "a calculated one from the Alexandria database"}, "ground_state": {"method": "r²SCAN+rVV10", "program": "dft", "energy_above_hull_meV_per_atom": 44, "magnetic_order": "antiferromagnetic", "kind_of_order_is_decided_in_this_method": false}, "notes_on_the_results": {"notes": ["Holes: 56 mₑ in the ab plane and 2.45 along c, with a harmonic mean of 6.76. Their density-of-states mass, with all bands and valleys, is 7.39 mₑ. At the edge's own wavevector, the next band of its spin lies 0.35 eV lower. Among the states within 0.1 eV of the edge, that vertical distance falls to about 0.21 eV.", "The gap of these bands, 0.36 eV, is well under HSE06's, 0.62, but HSE06 can overstate the gaps of such compounds, so either may be the nearer.", "The real crystal may be a metal, without these band edges.", "The magnetic cell is twice as large as the crystal's primitive cell. That folds the bands, so the next band can be the same one, brought from another wavevector.", "The remaining notes are on the crystal's structure and ground state.", "The magnetic order is undecided, since the states that were compared may fill their orbitals differently."], "on_the_method": {"known_error": "We have no test on magnets or on bands as narrow as its electrons' and holes', whose masses depend strongly on the functional, and whose real carriers often hop as small polarons."}}, "run_times": {"this_property": ["r²SCAN+rVV10 single point with band energies, 5 runs (40 atoms, 32 k-points, spin-polarised): from 89 s (bands at 26 k-points) to 8.2 min (bands at 320 k-points) on 16 vCPUs (AMD EPYC), summing to 31 min.", "BoltzTraP2, band interpolation and Boltzmann transport (40 atoms, 22 bands, 462 irreducible k-points): 4 s on 4 vCPUs (AMD EPYC).", "Together these used 8.2 vCPU-hours."]}}